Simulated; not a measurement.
{"formula": "Fe3Co5", "space_group": "Amm2", "property": "Bader charges", "method": {"name": "r²SCAN, with Bader's analysis of the density", "program": "our DFT code", "known_error": "In our tests on over 100 crystals, our DFT code's and VASP's mean charges of an element differed by 0.01 e in the median, and by about 0.3 e at most, in perchlorates, where our DFT code's match a calculation with all the electrons."}, "notes": ["Sites are numbered by element in the order of the structure's list, and are given only where an element's atoms differ by 0.05 e or more.", "A Bader charge is not an oxidation state: in a salt it's usually smaller, and in an alloy it also counts how the atoms share the space.", "Our own script averages the atoms' charges, and gives any maximum of the density on a bond between two like atoms of a non-metal or metalloid to those atoms.", "Electrons between the atoms, as in an electride, count as an atom's unless the density has a maximum there.", "The remaining notes are on the crystal's structure and ground state.", "r²SCAN puts the magnetic metals Cr, Fe and Co too low in energy beside many of their compounds, so one that has been made can seem unstable, most of all where that element is among its competing phases.", "r²SCAN can give a metal moments that are too large, or that the real one lacks, and can choose the wrong order."], "caution": "The crystal's structure or ground state is in some doubt; see the notes after the results.", "values": {"mean_charges_e": {"Fe": 0.18, "Co": -0.11}, "charges_of_unlike_sites_e": {"Fe1": 0.13, "Fe2": 0.2, "Co1": -0.14, "Co2": -0.12, "Co3": -0.07}, "mean_basin_volumes_Å3": {"Fe": 11.0, "Co": 11.4}}, "structure": {"cell": {"a": 2.809, "b": 11.294, "c": 5.693}, "sites": [["Fe", "2a", 0, 0, 0], ["Fe", "4e", 0.5, 0.1253, 0.2621], ["Co", "2a", 0, 0, 0.508], ["Co", "4d", 0, 0.2512, 0.5077], ["Co", "4e", 0.5, 0.126, 0.7585]], "relaxed_in": "r²SCAN", "starting_structure": "a calculated one from the Alexandria database"}, "ground_state": {"method": "r²SCAN", "program": "our DFT code", "energy_above_hull_meV_per_atom": 56, "magnetic_order": "ferromagnetic"}, "notes_on_the_results": {"notes": ["The remaining notes are on the crystal's structure and ground state.", "Another structure of this formula, one from Alexandria in space group Cmmm, lies 42 meV per atom below the crystal."]}, "run_times": {"this_property": ["Our DFT code, r²SCAN single point with Bader charges (8 atoms, 936 k-points, spin-polarised): 43 s on 16 vCPUs (AMD EPYC)."]}}